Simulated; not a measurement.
{"material": "amorphous Al₀.₅Y₀.₅O₁.₀₉N₀.₂₇ on 4H-SiC", "family": "amorphous insulators on GaN and silicon carbide", "design": {"channel": "4H-SiC", "host": "Al", "guest": "Y", "share": 0.5, "nitrogen": 0.2}, "what": "one periodic stack of amorphous Al₀.₅Y₀.₅O₁.₀₉N₀.₂₇ and 4H-SiC(0001), with two interfaces", "formula": "Al22Y22C120H24N14O57Si120", "method": "Quenched from the melt with the learned potential PET-MAD, and partly relaxed in r²SCAN with the channel's inner planes held. The barriers use this stack's line-up, HSE06 edges for the channel, and dielectric-dependent PBE0 edges for the vibrating glass. The channel is two mirrored halves, whose backs are capped with hydrogen and face each other across a gap.", "check_against_measurements": {"summary": "Barriers for holes were compared with 18 photoemission values from three groups, mostly of simple oxides on GaN. A change of insulator within one group's values was 0.63 eV off, against 1.03 eV for predicting no change, but among the metal oxides alone it was hardly better than predicting no change. Barriers for electrons failed the same check (1.6 eV off, no better than no change), and oxynitrides, the interface's own dipole and the other properties are unchecked.", "properties": {"barrier for holes": {"bar": "missed, with an error in a change of 0.63 eV, where 0.5 was allowed and predicting no change gives 1.03", "least_change_taken_as_resolved": "0.65 eV"}}, "failed": {"barrier for electrons": "an error in a change of 1.63 eV, against a bar of 0.50 and 1.60 for predicting no change"}}, "known_limit": "Against 12 measured cases on GaN and SiC, ten of this method's conduction edges were within about 0.8 eV, as often high as low. MgO's was about 3 eV too low, and that of an oxide of Al and Ti 1.5 eV too high. So a change in the barrier for electrons between insulators was no better than predicting none.", "caveats": ["By our own rule, a cell is partly crystallised if its cations' strongest Bragg peak is over half a perfect crystal's. Glassy ones have 0.15 to 0.4 of it, and some lie between.", "The hybrid's gaps of these glasses can miss those of real films by about 2 eV either way. Silica's is 9.9 eV against a measured 8.9 (Afanas'ev and Stesmans, 2000), and MgO's barriers on GaN are 2.3 eV for holes and 0.1 for electrons, against a measured 1.2 and 2.8 (Supardan and colleagues, 2019)."], "against_photoemission": "This very pair wasn't compared. In the check's Al₂O₃ on 4H-SiC, the insulator's conduction edge over the channel's valence edge is 0.82 eV below one group's measured value, and the barrier for holes is 0.71 eV above one group's measured value. In the check's Al₂Hf₂O₇ on 4H-SiC, the insulator's conduction edge over the channel's valence edge is 0.24 eV below one group's measured value, and the barrier for holes is 1.01 eV above one group's measured value. Nitrogen moves the valence edge, and this design may miss by another amount.", "quench_ps": 13.8, "partly_crystallised": false, "strongest_bragg_peak_of_the_cations": 0.218, "barriers_ev": {"electrons": 0.555, "holes": 1.198}, "r2scan_gap_at_one_k_point_ev": 0.977, "largest_force_left_ev_angstrom": 0.058, "structure_from_learned_potential": {"lattice_angstrom": [[9.228, 5.328, 0.0], [-9.228, 5.328, 0.0], [0.0, 0.0, 46.317]], "sites_fractional": [["Si", 0.9984, 0.5014, 0.595], ["Si", 0.1635, 0.8312, 0.5911], ["Si", 0.0036, 0.0045, 0.5952], ["Si", 0.1737, 0.3424, 0.5906], ["Si", 0.3362, 0.669, 0.5949], ["Si", 0.3349, 0.1747, 0.5894], ["Si", 0.503, 0.5034, 0.5933], ["Si", 0.6673, 0.8381, 0.5907], ["Si", 0.4953, 0.0036, 0.5918], ["Si", 0.6695, 0.3357, 0.5921], ["Si", 0.8344, 0.669, 0.5884], ["Si", 0.8369, 0.17, 0.5915], ["C", 0.1674, 0.665, 0.5799], ["C", 0.3301, 0.0024, 0.5779], ["C", 0.1667, 0.1709, 0.578], ["C", 0.3396, 0.5068, 0.5788], ["C", 0.4986, 0.837, 0.579], ["C", 0.5051, 0.3392, 0.5778], ["C", 0.6658, 0.6695, 0.5776], ["C", 0.8361, 0.0029, 0.5788], ["C", 0.6675, 0.168, 0.5791], ["C", 0.8351, 0.5003, 0.5782], ["C", 0.0013, 0.8381, 0.578], ["C", 0.0023, 0.3383, 0.5787], ["Si", 0.1666, 0.6654, 0.5383], ["Si", 0.3325, 0.0, 0.5372], ["Si", 0.1658, 0.1669, 0.5374], ["Si", 0.3348, 0.5016, 0.5377], ["Si", 0.4991, 0.8336, 0.5378], ["Si", 0.5013, 0.3351, 0.5372], ["Si", 0.6656, 0.6667, 0.537], ["Si", 0.8344, 0.0006, 0.5377], ["Si", 0.6668, 0.1667, 0.5376], ["Si", 0.8339, 0.4994, 0.5373], ["Si", 0.0006, 0.8352, 0.5373], ["Si", 0.0004, 0.3347, 0.5377], ["C", 0.1667, 0.5, 0.5238], ["C", 0.3333, 0.8333, 0.5238], ["C", 0.1667, 1.0, 0.5238], ["C", 0.3333, 0.3333, 0.5238], ["C", 0.5, 0.6667, 0.5238], ["C", 0.5, 0.1667, 0.5238], ["C", 0.6667, 0.5, 0.5238], ["C", 0.8333, 0.8333, 0.5238], ["C", 0.6667, 1.0, 0.5238], ["C", 0.8333, 0.3333, 0.5238], ["C", 0.0, 0.6667, 0.5238], ["C", 0.0, 0.1667, 0.5238], ["Si", 0.1667, 0.5, 0.4829], ["Si", 0.3333, 0.8333, 0.4829], ["Si", 0.1667, 1.0, 0.4829], ["Si", 0.3333, 0.3333, 0.4829], ["Si", 0.5, 0.6667, 0.4829], ["Si", 0.5, 0.1667, 0.4829], ["Si", 0.6667, 0.5, 0.4829], ["Si", 0.8333, 0.8333, 0.4829], ["Si", 0.6667, 1.0, 0.4829], ["Si", 0.8333, 0.3333, 0.4829], ["Si", 0.0, 0.6667, 0.4829], ["Si", 0.0, 0.1667, 0.4829], ["C", 0.1667, 0.6667, 0.4693], ["C", 0.3333, 0.0, 0.4693], ["C", 0.1667, 0.1667, 0.4693], ["C", 0.3333, 0.5, 0.4693], ["C", 0.5, 0.8333, 0.4693], ["C", 0.5, 0.3333, 0.4693], ["C", 0.6667, 0.6667, 0.4693], ["C", 0.8333, 0.0, 0.4693], ["C", 0.6667, 0.1667, 0.4693], ["C", 0.8333, 0.5, 0.4693], ["C", 0.0, 0.8333, 0.4693], ["C", 0.0, 0.3333, 0.4693], ["Si", 0.1667, 0.6667, 0.4286], ["Si", 0.3333, 0.0, 0.4286], ["Si", 0.1667, 0.1667, 0.4286], ["Si", 0.3333, 0.5, 0.4286], ["Si", 0.5, 0.8333, 0.4286], ["Si", 0.5, 0.3333, 0.4286], ["Si", 0.6667, 0.6667, 0.4286], ["Si", 0.8333, 0.0, 0.4286], ["Si", 0.6667, 0.1667, 0.4286], ["Si", 0.8333, 0.5, 0.4286], ["Si", 0.0, 0.8333, 0.4286], ["Si", 0.0, 0.3333, 0.4286], ["C", 1.0, 0.5, 0.4151], ["C", 0.1667, 0.8333, 0.4151], ["C", 0.0, 0.0, 0.4151], ["C", 0.1667, 0.3333, 0.4151], ["C", 0.3333, 0.6667, 0.4151], ["C", 0.3333, 0.1667, 0.4151], ["C", 0.5, 0.5, 0.4151], ["C", 0.6667, 0.8333, 0.4151], ["C", 0.5, 1.0, 0.4151], ["C", 0.6667, 0.3333, 0.4151], ["C", 0.8333, 0.6667, 0.4151], ["C", 0.8333, 0.1667, 0.4151], ["Si", 1.0, 0.5, 0.3742], ["Si", 0.1667, 0.8333, 0.3742], ["Si", 0.0, 0.0, 0.3742], ["Si", 0.1667, 0.3333, 0.3742], ["Si", 0.3333, 0.6667, 0.3742], ["Si", 0.3333, 0.1667, 0.3742], ["Si", 0.5, 0.5, 0.3742], ["Si", 0.6667, 0.8333, 0.3742], ["Si", 0.5, 1.0, 0.3742], ["Si", 0.6667, 0.3333, 0.3742], ["Si", 0.8333, 0.6667, 0.3742], ["Si", 0.8333, 0.1667, 0.3742], ["C", 0.1667, 0.6667, 0.3606], ["C", 0.3333, 0.0, 0.3606], ["C", 0.1667, 0.1667, 0.3606], ["C", 0.3333, 0.5, 0.3606], ["C", 0.5, 0.8333, 0.3606], ["C", 0.5, 0.3333, 0.3606], ["C", 0.6667, 0.6667, 0.3606], ["C", 0.8333, 0.0, 0.3606], ["C", 0.6667, 0.1667, 0.3606], ["C", 0.8333, 0.5, 0.3606], ["C", 0.0, 0.8333, 0.3606], ["C", 0.0, 0.3333, 0.3606], ["H", 0.1667, 0.6667, 0.3375], ["H", 0.3333, 0.0, 0.3375], ["H", 0.1667, 0.1667, 0.3375], ["H", 0.3333, 0.5, 0.3375], ["H", 0.5, 0.8333, 0.3375], ["H", 0.5, 0.3333, 0.3375], ["H", 0.6667, 0.6667, 0.3375], ["H", 0.8333, 0.0, 0.3375], ["H", 0.6667, 0.1667, 0.3375], ["H", 0.8333, 0.5, 0.3375], ["H", 0.0, 0.8333, 0.3375], ["H", 0.0, 0.3333, 0.3375], ["Si", 0.9989, 0.5025, 0.9998], ["Si", 0.1661, 0.832, 0.0], ["Si", 0.0004, 0.0023, 0.9983], ["Si", 0.1694, 0.3348, 0.0003], ["Si", 0.328, 0.663, 0.0023], ["Si", 0.3292, 0.164, 0.9992], ["Si", 0.5002, 0.5032, 0.9985], ["Si", 0.6651, 0.8379, 0.9983], ["Si", 0.4923, 0.9975, 0.9981], ["Si", 0.6711, 0.33, 0.9985], ["Si", 0.8282, 0.662, 0.997], ["Si", 0.8355, 0.1673, 0.004], ["C", 0.1631, 0.6666, 0.0149], ["C", 0.33, 0.9998, 0.0137], ["C", 0.1661, 0.1664, 0.014], ["C", 0.3335, 0.4992, 0.0147], ["C", 0.4972, 0.8334, 0.0134], ["C", 0.5006, 0.3321, 0.0112], ["C", 0.6669, 0.6703, 0.0125], ["C", 0.8342, 0.9986, 0.0137], ["C", 0.6636, 0.1622, 0.0139], ["C", 0.8318, 0.4987, 0.0134], ["C", 0.9976, 0.8324, 0.0115], ["C", 0.0024, 0.3372, 0.0137], ["Si", 0.1656, 0.6668, 0.0548], ["Si", 0.3329, 0.0, 0.0542], ["Si", 0.1668, 0.1663, 0.0542], ["Si", 0.3338, 0.4997, 0.0546], ["Si", 0.5001, 0.8337, 0.054], ["Si", 0.5003, 0.3332, 0.0532], ["Si", 0.6669, 0.6676, 0.0533], ["Si", 0.8334, 0.9994, 0.0544], ["Si", 0.6661, 0.1657, 0.0543], ["Si", 0.8328, 0.5, 0.0538], ["Si", 0.9992, 0.833, 0.0532], ["Si", 0.0002, 0.3341, 0.0545], ["C", 0.1667, 0.5, 0.0678], ["C", 0.3333, 0.8333, 0.0678], ["C", 0.1667, 1.0, 0.0678], ["C", 0.3333, 0.3333, 0.0678], ["C", 0.5, 0.6667, 0.0678], ["C", 0.5, 0.1667, 0.0678], ["C", 0.6667, 0.5, 0.0678], ["C", 0.8333, 0.8333, 0.0678], ["C", 0.6667, 1.0, 0.0678], ["C", 0.8333, 0.3333, 0.0678], ["C", 0.0, 0.6667, 0.0678], ["C", 0.0, 0.1667, 0.0678], ["Si", 0.1667, 0.5, 0.1087], ["Si", 0.3333, 0.8333, 0.1087], ["Si", 0.1667, 1.0, 0.1087], ["Si", 0.3333, 0.3333, 0.1087], ["Si", 0.5, 0.6667, 0.1087], ["Si", 0.5, 0.1667, 0.1087], ["Si", 0.6667, 0.5, 0.1087], ["Si", 0.8333, 0.8333, 0.1087], ["Si", 0.6667, 1.0, 0.1087], ["Si", 0.8333, 0.3333, 0.1087], ["Si", 0.0, 0.6667, 0.1087], ["Si", 0.0, 0.1667, 0.1087], ["C", 0.1667, 0.6667, 0.1223], ["C", 0.3333, 0.0, 0.1223], ["C", 0.1667, 0.1667, 0.1223], ["C", 0.3333, 0.5, 0.1223], ["C", 0.5, 0.8333, 0.1223], ["C", 0.5, 0.3333, 0.1223], ["C", 0.6667, 0.6667, 0.1223], ["C", 0.8333, 0.0, 0.1223], ["C", 0.6667, 0.1667, 0.1223], ["C", 0.8333, 0.5, 0.1223], ["C", 0.0, 0.8333, 0.1223], ["C", 0.0, 0.3333, 0.1223], ["Si", 0.1667, 0.6667, 0.1631], ["Si", 0.3333, 0.0, 0.1631], ["Si", 0.1667, 0.1667, 0.1631], ["Si", 0.3333, 0.5, 0.1631], ["Si", 0.5, 0.8333, 0.1631], ["Si", 0.5, 0.3333, 0.1631], ["Si", 0.6667, 0.6667, 0.1631], ["Si", 0.8333, 0.0, 0.1631], ["Si", 0.6667, 0.1667, 0.1631], ["Si", 0.8333, 0.5, 0.1631], ["Si", 0.0, 0.8333, 0.1631], ["Si", 0.0, 0.3333, 0.1631], ["C", 1.0, 0.5, 0.1766], ["C", 0.1667, 0.8333, 0.1766], ["C", 0.0, 0.0, 0.1766], ["C", 0.1667, 0.3333, 0.1766], ["C", 0.3333, 0.6667, 0.1766], ["C", 0.3333, 0.1667, 0.1766], ["C", 0.5, 0.5, 0.1766], ["C", 0.6667, 0.8333, 0.1766], ["C", 0.5, 1.0, 0.1766], ["C", 0.6667, 0.3333, 0.1766], ["C", 0.8333, 0.6667, 0.1766], ["C", 0.8333, 0.1667, 0.1766], ["Si", 1.0, 0.5, 0.2174], ["Si", 0.1667, 0.8333, 0.2174], ["Si", 0.0, 0.0, 0.2174], ["Si", 0.1667, 0.3333, 0.2174], ["Si", 0.3333, 0.6667, 0.2174], ["Si", 0.3333, 0.1667, 0.2174], ["Si", 0.5, 0.5, 0.2174], ["Si", 0.6667, 0.8333, 0.2174], ["Si", 0.5, 1.0, 0.2174], ["Si", 0.6667, 0.3333, 0.2174], ["Si", 0.8333, 0.6667, 0.2174], ["Si", 0.8333, 0.1667, 0.2174], ["C", 0.1667, 0.6667, 0.2311], ["C", 0.3333, 0.0, 0.2311], ["C", 0.1667, 0.1667, 0.2311], ["C", 0.3333, 0.5, 0.2311], ["C", 0.5, 0.8333, 0.2311], ["C", 0.5, 0.3333, 0.2311], ["C", 0.6667, 0.6667, 0.2311], ["C", 0.8333, 0.0, 0.2311], ["C", 0.6667, 0.1667, 0.2311], ["C", 0.8333, 0.5, 0.2311], ["C", 0.0, 0.8333, 0.2311], ["C", 0.0, 0.3333, 0.2311], ["H", 0.1667, 0.6667, 0.2542], ["H", 0.3333, 0.0, 0.2542], ["H", 0.1667, 0.1667, 0.2542], ["H", 0.3333, 0.5, 0.2542], ["H", 0.5, 0.8333, 0.2542], ["H", 0.5, 0.3333, 0.2542], ["H", 0.6667, 0.6667, 0.2542], ["H", 0.8333, 0.0, 0.2542], ["H", 0.6667, 0.1667, 0.2542], ["H", 0.8333, 0.5, 0.2542], ["H", 0.0, 0.8333, 0.2542], ["H", 0.0, 0.3333, 0.2542], ["Y", 0.7105, 0.1101, 0.947], ["Y", 0.0312, 0.9818, 0.8873], ["O", 0.663, 0.3288, 0.6284], ["O", 0.662, 0.8266, 0.6266], ["Y", 0.8997, 0.2588, 0.874], ["O", 0.6148, 0.2988, 0.7334], ["O", 0.8828, 0.4849, 0.779], ["O", 0.237, 0.2701, 0.8079], ["Al", 0.3705, 0.6743, 0.8833], ["Y", 0.9725, 0.6849, 0.6574], ["Y", 0.5207, 0.665, 0.73], ["O", 0.0958, 0.2971, 0.7504], ["Y", 0.013, 0.7253, 0.7747], ["Al", 0.229, 0.4116, 0.8277], ["Al", 0.8413, 0.8443, 0.7457], ["N", 0.3979, 0.5273, 0.8971], ["N", 0.777, 0.7444, 0.6749], ["N", 0.1511, 0.1883, 0.9086], ["Y", 0.2886, 0.0089, 0.6527], ["O", 0.0109, 0.9697, 0.7308], ["O", 0.807, 0.4967, 0.686], ["O", 0.306, 0.6513, 0.9677], ["O", 0.4043, 0.5605, 0.8349], ["O", 0.6298, 0.3948, 0.8986], ["Al", 0.6845, 0.6831, 0.641], ["O", 0.1366, 0.345, 0.8603], ["O", 0.3574, 0.0758, 0.8363], ["O", 0.8511, 0.0412, 0.874], ["Y", 0.8181, 0.4851, 0.931], ["N", 0.4861, 0.0112, 0.9618], ["Y", 0.4873, 0.1721, 0.8789], ["O", 0.146, 0.5001, 0.8101], ["Al", 0.3721, 0.2403, 0.8235], ["O", 0.857, 0.1827, 0.6273], ["O", 0.3042, 0.7164, 0.9183], ["N", 0.2322, 0.9497, 0.7805], ["O", 0.4751, 0.0042, 0.627], ["N", 0.5074, 0.4832, 0.701], ["N", 0.2507, 0.7158, 0.8633], ["Al", 0.4694, 0.3014, 0.7104], ["O", 0.5378, 0.0686, 0.7675], ["Y", 0.7274, 0.3767, 0.8135], ["Al", 0.2112, 0.7865, 0.8957], ["Al", 0.2043, 0.6726, 0.8271], ["N", 0.03, 0.2316, 0.679], ["N", 0.289, 0.9827, 0.9051], ["O", 0.7704, 0.6586, 0.7344], ["Y", 0.8552, 0.4709, 0.7323], ["O", 0.7836, 0.7698, 0.8748], ["O", 0.3878, 0.8041, 0.7426], ["Y", 0.8133, 0.2915, 0.6642], ["Y", 0.5234, 0.8791, 0.6573], ["O", 0.818, 0.6398, 0.9628], ["O", 0.4607, 0.2253, 0.6755], ["Al", 0.262, 0.3438, 0.8865], ["O", 0.0964, 0.9014, 0.6805], ["O", 0.0632, 0.9564, 0.8414], ["O", 0.4438, 0.6126, 0.7748], ["O", 0.0115, 0.5175, 0.9646], ["Al", 0.3788, 0.8993, 0.7748], ["Y", 0.6716, 0.0771, 0.7282], ["Al", 0.7054, 0.588, 0.6974], ["Y", 0.5854, 0.5331, 0.8722], ["O", 0.1526, 0.8212, 0.6264], ["O", 0.5057, 0.2885, 0.7956], ["O", 0.5517, 0.8224, 0.8901], ["O", 0.8736, 0.2888, 0.7182], ["O", 0.8259, 0.6684, 0.6236], ["N", 0.5172, 0.5048, 0.632], ["Y", 0.4809, 0.6726, 0.9382], ["Y", 0.943, 0.9742, 0.6814], ["O", 0.1849, 0.8301, 0.9641], ["O", 0.893, 0.846, 0.7817], ["O", 0.4475, 0.7172, 0.6899], ["O", 0.3659, 0.7796, 0.8035], ["N", 0.2153, 0.5157, 0.7115], ["Y", 0.1513, 0.1395, 0.7655], ["Al", 0.4796, 0.1985, 0.7616], ["O", 0.0833, 0.7375, 0.8197], ["O", 0.0465, 0.6643, 0.9154], ["O", 0.9788, 0.4984, 0.6307], ["O", 0.6971, 0.3163, 0.9644], ["Al", 0.0291, 0.1994, 0.6409], ["N", 0.1, 0.6874, 0.734], ["Y", 0.2055, 0.5349, 0.7622], ["O", 0.0081, 0.0246, 0.9634], ["Al", 0.696, 0.8748, 0.8674], ["O", 0.3004, 0.1405, 0.963], ["O", 0.3248, 0.875, 0.6875], ["O", 0.3488, 0.6696, 0.6305], ["Al", 0.2803, 0.7144, 0.7096], ["O", 0.3527, 0.1975, 0.6246], ["Al", 0.5101, 0.3328, 0.6434], ["Y", 0.2029, 0.9305, 0.722], ["O", 0.6503, 0.82, 0.8291], ["O", 0.1796, 0.3531, 0.6263], ["Al", 0.0609, 0.3263, 0.7132], ["O", 0.7152, 0.8966, 0.7362], ["N", 0.3327, 0.1753, 0.7367], ["O", 0.3942, 0.3102, 0.8597], ["O", 0.7194, 0.5518, 0.8317], ["Al", 0.1954, 0.9356, 0.8214], ["Al", 0.163, 0.6615, 0.9457], ["Al", 0.4847, 0.701, 0.8094], ["O", 0.4952, 0.516, 0.9643], ["Al", 0.1583, 0.1796, 0.9469], ["O", 0.712, 0.2462, 0.851], ["Al", 0.3243, 0.9964, 0.9445], ["Y", 0.3256, 0.4989, 0.6666], ["N", 0.0139, 0.0253, 0.6319], ["Y", 0.8438, 0.7822, 0.8276], ["O", 0.8209, 0.2736, 0.9148], ["O", 0.1708, 0.3272, 0.9657], ["O", 0.6631, 0.8626, 0.9634], ["O", 0.6666, 0.0746, 0.6821]]}, "structure_after_r2scan": {"lattice_angstrom": [[9.228, 5.328, 0.0], [-9.228, 5.328, 0.0], [0.0, 0.0, 46.317]], "sites_fractional": [["Si", 0.9979, 0.4998, 0.5945], ["Si", 0.1637, 0.8301, 0.591], ["Si", 0.002, 0.0022, 0.5948], ["Si", 0.1725, 0.3399, 0.5906], ["Si", 0.3352, 0.6668, 0.5947], ["Si", 0.3341, 0.172, 0.5896], ["Si", 0.502, 0.501, 0.5932], ["Si", 0.6671, 0.8361, 0.5905], ["Si", 0.4961, 0.0012, 0.5918], ["Si", 0.6685, 0.3338, 0.5916], ["Si", 0.8345, 0.6677, 0.5885], ["Si", 0.8369, 0.1688, 0.5914], ["C", 0.1672, 0.6641, 0.5796], ["C", 0.3307, 0.001, 0.578], ["C", 0.1666, 0.1692, 0.5779], ["C", 0.3383, 0.5046, 0.5787], ["C", 0.4986, 0.8349, 0.5789], ["C", 0.5037, 0.3366, 0.5777], ["C", 0.6659, 0.6679, 0.5776], ["C", 0.8349, 0.0015, 0.5786], ["C", 0.6675, 0.1667, 0.579], ["C", 0.8341, 0.4992, 0.578], ["C", 0.001, 0.8361, 0.5778], ["C", 0.002, 0.3368, 0.5785], ["Si", 0.1666, 0.6652, 0.5382], ["Si", 0.3325, 0.9998, 0.5373], ["Si", 0.1659, 0.1664, 0.5374], ["Si", 0.3346, 0.5012, 0.5377], ["Si", 0.4991, 0.8333, 0.5378], ["Si", 0.5009, 0.3346, 0.5372], ["Si", 0.6656, 0.6663, 0.5371], ["Si", 0.8341, 0.0003, 0.5377], ["Si", 0.6668, 0.1664, 0.5376], ["Si", 0.8338, 0.4993, 0.5373], ["Si", 0.0005, 0.8348, 0.5373], ["Si", 0.0004, 0.3345, 0.5377], ["C", 0.1667, 0.5, 0.5238], ["C", 0.3333, 0.8333, 0.5238], ["C", 0.1667, 1.0, 0.5238], ["C", 0.3333, 0.3333, 0.5238], ["C", 0.5, 0.6667, 0.5238], ["C", 0.5, 0.1667, 0.5238], ["C", 0.6667, 0.5, 0.5238], ["C", 0.8333, 0.8333, 0.5238], ["C", 0.6667, 1.0, 0.5238], ["C", 0.8333, 0.3333, 0.5238], ["C", 0.0, 0.6667, 0.5238], ["C", 0.0, 0.1667, 0.5238], ["Si", 0.1667, 0.5, 0.4829], ["Si", 0.3333, 0.8333, 0.4829], ["Si", 0.1667, 1.0, 0.4829], ["Si", 0.3333, 0.3333, 0.4829], ["Si", 0.5, 0.6667, 0.4829], ["Si", 0.5, 0.1667, 0.4829], ["Si", 0.6667, 0.5, 0.4829], ["Si", 0.8333, 0.8333, 0.4829], ["Si", 0.6667, 1.0, 0.4829], ["Si", 0.8333, 0.3333, 0.4829], ["Si", 0.0, 0.6667, 0.4829], ["Si", 0.0, 0.1667, 0.4829], ["C", 0.1667, 0.6667, 0.4693], ["C", 0.3333, 0.0, 0.4693], ["C", 0.1667, 0.1667, 0.4693], ["C", 0.3333, 0.5, 0.4693], ["C", 0.5, 0.8333, 0.4693], ["C", 0.5, 0.3333, 0.4693], ["C", 0.6667, 0.6667, 0.4693], ["C", 0.8333, 0.0, 0.4693], ["C", 0.6667, 0.1667, 0.4693], ["C", 0.8333, 0.5, 0.4693], ["C", 0.0, 0.8333, 0.4693], ["C", 0.0, 0.3333, 0.4693], ["Si", 0.1667, 0.6667, 0.4286], ["Si", 0.3333, 0.0, 0.4286], ["Si", 0.1667, 0.1667, 0.4286], ["Si", 0.3333, 0.5, 0.4286], ["Si", 0.5, 0.8333, 0.4286], ["Si", 0.5, 0.3333, 0.4286], ["Si", 0.6667, 0.6667, 0.4286], ["Si", 0.8333, 0.0, 0.4286], ["Si", 0.6667, 0.1667, 0.4286], ["Si", 0.8333, 0.5, 0.4286], ["Si", 0.0, 0.8333, 0.4286], ["Si", 0.0, 0.3333, 0.4286], ["C", 1.0, 0.5, 0.4151], ["C", 0.1667, 0.8333, 0.4151], ["C", 0.0, 0.0, 0.4151], ["C", 0.1667, 0.3333, 0.4151], ["C", 0.3333, 0.6667, 0.4151], ["C", 0.3333, 0.1667, 0.4151], ["C", 0.5, 0.5, 0.4151], ["C", 0.6667, 0.8333, 0.4151], ["C", 0.5, 1.0, 0.4151], ["C", 0.6667, 0.3333, 0.4151], ["C", 0.8333, 0.6667, 0.4151], ["C", 0.8333, 0.1667, 0.4151], ["Si", 1.0, 0.5, 0.3742], ["Si", 0.1667, 0.8333, 0.3742], ["Si", 0.0, 0.0, 0.3742], ["Si", 0.1667, 0.3333, 0.3742], ["Si", 0.3333, 0.6667, 0.3742], ["Si", 0.3333, 0.1667, 0.3742], ["Si", 0.5, 0.5, 0.3742], ["Si", 0.6667, 0.8333, 0.3742], ["Si", 0.5, 1.0, 0.3742], ["Si", 0.6667, 0.3333, 0.3742], ["Si", 0.8333, 0.6667, 0.3742], ["Si", 0.8333, 0.1667, 0.3742], ["C", 0.1667, 0.6667, 0.3606], ["C", 0.3333, 0.0, 0.3606], ["C", 0.1667, 0.1667, 0.3606], ["C", 0.3333, 0.5, 0.3606], ["C", 0.5, 0.8333, 0.3606], ["C", 0.5, 0.3333, 0.3606], ["C", 0.6667, 0.6667, 0.3606], ["C", 0.8333, 0.0, 0.3606], ["C", 0.6667, 0.1667, 0.3606], ["C", 0.8333, 0.5, 0.3606], ["C", 0.0, 0.8333, 0.3606], ["C", 0.0, 0.3333, 0.3606], ["H", 0.1667, 0.6667, 0.3375], ["H", 0.3333, 0.0, 0.3375], ["H", 0.1667, 0.1667, 0.3375], ["H", 0.3333, 0.5, 0.3375], ["H", 0.5, 0.8333, 0.3375], ["H", 0.5, 0.3333, 0.3375], ["H", 0.6667, 0.6667, 0.3375], ["H", 0.8333, 0.0, 0.3375], ["H", 0.6667, 0.1667, 0.3375], ["H", 0.8333, 0.5, 0.3375], ["H", 0.0, 0.8333, 0.3375], ["H", 0.0, 0.3333, 0.3375], ["Si", 0.9989, 0.5019, 0.9998], ["Si", 0.1653, 0.8298, 0.9999], ["Si", 0.0009, 0.0009, 0.9984], ["Si", 0.1701, 0.3324, 1.0], ["Si", 0.3276, 0.6607, 0.0021], ["Si", 0.3288, 0.1619, 0.9991], ["Si", 0.4997, 0.5012, 0.9984], ["Si", 0.6626, 0.8343, 0.9984], ["Si", 0.4887, 0.9926, 0.998], ["Si", 0.6722, 0.331, 0.9986], ["Si", 0.8283, 0.6607, 0.9968], ["Si", 0.8358, 0.1667, 0.0102], ["C", 0.1632, 0.665, 0.0147], ["C", 0.3293, 0.9979, 0.0136], ["C", 0.1661, 0.1648, 0.0139], ["C", 0.3329, 0.497, 0.0144], ["C", 0.4963, 0.8312, 0.0133], ["C", 0.5008, 0.3302, 0.0109], ["C", 0.667, 0.6687, 0.0122], ["C", 0.8332, 0.9973, 0.0135], ["C", 0.6635, 0.1601, 0.0133], ["C", 0.8321, 0.4981, 0.0134], ["C", 0.9972, 0.8309, 0.0113], ["C", 0.0025, 0.3357, 0.0134], ["Si", 0.1655, 0.6669, 0.0547], ["Si", 0.3322, 0.9991, 0.0541], ["Si", 0.1675, 0.1661, 0.0542], ["Si", 0.3339, 0.4992, 0.0544], ["Si", 0.4989, 0.8325, 0.0539], ["Si", 0.5002, 0.3333, 0.0531], ["Si", 0.6664, 0.6669, 0.0532], ["Si", 0.8332, 0.9981, 0.0552], ["Si", 0.665, 0.165, 0.0551], ["Si", 0.833, 0.5006, 0.0538], ["Si", 0.9996, 0.8328, 0.0531], ["Si", 0.0016, 0.3351, 0.0553], ["C", 0.1667, 0.5, 0.0678], ["C", 0.3333, 0.8333, 0.0678], ["C", 0.1667, 1.0, 0.0678], ["C", 0.3333, 0.3333, 0.0678], ["C", 0.5, 0.6667, 0.0678], ["C", 0.5, 0.1667, 0.0678], ["C", 0.6667, 0.5, 0.0678], ["C", 0.8333, 0.8333, 0.0678], ["C", 0.6667, 1.0, 0.0678], ["C", 0.8333, 0.3333, 0.0678], ["C", 0.0, 0.6667, 0.0678], ["C", 0.0, 0.1667, 0.0678], ["Si", 0.1667, 0.5, 0.1087], ["Si", 0.3333, 0.8333, 0.1087], ["Si", 0.1667, 1.0, 0.1087], ["Si", 0.3333, 0.3333, 0.1087], ["Si", 0.5, 0.6667, 0.1087], ["Si", 0.5, 0.1667, 0.1087], ["Si", 0.6667, 0.5, 0.1087], ["Si", 0.8333, 0.8333, 0.1087], ["Si", 0.6667, 1.0, 0.1087], ["Si", 0.8333, 0.3333, 0.1087], ["Si", 0.0, 0.6667, 0.1087], ["Si", 0.0, 0.1667, 0.1087], ["C", 0.1667, 0.6667, 0.1223], ["C", 0.3333, 0.0, 0.1223], ["C", 0.1667, 0.1667, 0.1223], ["C", 0.3333, 0.5, 0.1223], ["C", 0.5, 0.8333, 0.1223], ["C", 0.5, 0.3333, 0.1223], ["C", 0.6667, 0.6667, 0.1223], ["C", 0.8333, 0.0, 0.1223], ["C", 0.6667, 0.1667, 0.1223], ["C", 0.8333, 0.5, 0.1223], ["C", 0.0, 0.8333, 0.1223], ["C", 0.0, 0.3333, 0.1223], ["Si", 0.1667, 0.6667, 0.1631], ["Si", 0.3333, 0.0, 0.1631], ["Si", 0.1667, 0.1667, 0.1631], ["Si", 0.3333, 0.5, 0.1631], ["Si", 0.5, 0.8333, 0.1631], ["Si", 0.5, 0.3333, 0.1631], ["Si", 0.6667, 0.6667, 0.1631], ["Si", 0.8333, 0.0, 0.1631], ["Si", 0.6667, 0.1667, 0.1631], ["Si", 0.8333, 0.5, 0.1631], ["Si", 0.0, 0.8333, 0.1631], ["Si", 0.0, 0.3333, 0.1631], ["C", 1.0, 0.5, 0.1766], ["C", 0.1667, 0.8333, 0.1766], ["C", 0.0, 0.0, 0.1766], ["C", 0.1667, 0.3333, 0.1766], ["C", 0.3333, 0.6667, 0.1766], ["C", 0.3333, 0.1667, 0.1766], ["C", 0.5, 0.5, 0.1766], ["C", 0.6667, 0.8333, 0.1766], ["C", 0.5, 1.0, 0.1766], ["C", 0.6667, 0.3333, 0.1766], ["C", 0.8333, 0.6667, 0.1766], ["C", 0.8333, 0.1667, 0.1766], ["Si", 1.0, 0.5, 0.2174], ["Si", 0.1667, 0.8333, 0.2174], ["Si", 0.0, 0.0, 0.2174], ["Si", 0.1667, 0.3333, 0.2174], ["Si", 0.3333, 0.6667, 0.2174], ["Si", 0.3333, 0.1667, 0.2174], ["Si", 0.5, 0.5, 0.2174], ["Si", 0.6667, 0.8333, 0.2174], ["Si", 0.5, 1.0, 0.2174], ["Si", 0.6667, 0.3333, 0.2174], ["Si", 0.8333, 0.6667, 0.2174], ["Si", 0.8333, 0.1667, 0.2174], ["C", 0.1667, 0.6667, 0.2311], ["C", 0.3333, 0.0, 0.2311], ["C", 0.1667, 0.1667, 0.2311], ["C", 0.3333, 0.5, 0.2311], ["C", 0.5, 0.8333, 0.2311], ["C", 0.5, 0.3333, 0.2311], ["C", 0.6667, 0.6667, 0.2311], ["C", 0.8333, 0.0, 0.2311], ["C", 0.6667, 0.1667, 0.2311], ["C", 0.8333, 0.5, 0.2311], ["C", 0.0, 0.8333, 0.2311], ["C", 0.0, 0.3333, 0.2311], ["H", 0.1667, 0.6667, 0.2542], ["H", 0.3333, 0.0, 0.2542], ["H", 0.1667, 0.1667, 0.2542], ["H", 0.3333, 0.5, 0.2542], ["H", 0.5, 0.8333, 0.2542], ["H", 0.5, 0.3333, 0.2542], ["H", 0.6667, 0.6667, 0.2542], ["H", 0.8333, 0.0, 0.2542], ["H", 0.6667, 0.1667, 0.2542], ["H", 0.8333, 0.5, 0.2542], ["H", 0.0, 0.8333, 0.2542], ["H", 0.0, 0.3333, 0.2542], ["Y", 0.7089, 0.1059, 0.9488], ["Y", 0.0306, 0.9674, 0.8873], ["O", 0.6608, 0.3258, 0.6278], ["O", 0.6612, 0.8223, 0.6263], ["Y", 0.8994, 0.2436, 0.8741], ["O", 0.6165, 0.288, 0.733], ["O", 0.8813, 0.4754, 0.7778], ["O", 0.2389, 0.2571, 0.8077], ["Al", 0.3682, 0.6598, 0.8827], ["Y", 0.9758, 0.68, 0.6567], ["Y", 0.5229, 0.6594, 0.73], ["O", 0.0923, 0.2815, 0.7496], ["Y", 0.0143, 0.7152, 0.7737], ["Al", 0.2291, 0.3972, 0.8276], ["Al", 0.8413, 0.8357, 0.7455], ["N", 0.3942, 0.5137, 0.8975], ["N", 0.7711, 0.74, 0.675], ["N", 0.1446, 0.1753, 0.9084], ["Y", 0.2961, 0.0046, 0.6532], ["O", 0.0108, 0.9585, 0.7305], ["O", 0.8036, 0.4907, 0.6849], ["O", 0.3071, 0.6488, 0.9675], ["O", 0.4027, 0.5475, 0.8351], ["O", 0.6323, 0.3885, 0.8983], ["Al", 0.6837, 0.6792, 0.6407], ["O", 0.1353, 0.3293, 0.86], ["O", 0.36, 0.0626, 0.8362], ["O", 0.8519, 0.0278, 0.8718], ["Y", 0.8175, 0.4806, 0.9307], ["N", 0.4855, 0.0102, 0.9615], ["Y", 0.4935, 0.164, 0.8785], ["O", 0.1463, 0.4853, 0.8097], ["Al", 0.3736, 0.2265, 0.8232], ["O", 0.8572, 0.1819, 0.6273], ["O", 0.303, 0.7063, 0.9179], ["N", 0.2339, 0.9367, 0.78], ["O", 0.4791, 0.9995, 0.6272], ["N", 0.5056, 0.4745, 0.7008], ["N", 0.2478, 0.7019, 0.8631], ["Al", 0.4712, 0.2936, 0.7104], ["O", 0.535, 0.0523, 0.7656], ["Y", 0.7307, 0.3665, 0.8129], ["Al", 0.2121, 0.7769, 0.8951], ["Al", 0.2041, 0.6575, 0.8268], ["N", 0.0417, 0.2229, 0.6792], ["N", 0.2902, 0.9735, 0.9047], ["O", 0.7692, 0.6509, 0.7336], ["Y", 0.8569, 0.4652, 0.731], ["O", 0.785, 0.7575, 0.8746], ["O", 0.3802, 0.7795, 0.7435], ["Y", 0.7985, 0.2844, 0.6628], ["Y", 0.5212, 0.8671, 0.6573], ["O", 0.8196, 0.6371, 0.9624], ["O", 0.4686, 0.2223, 0.6751], ["Al", 0.2601, 0.3308, 0.8867], ["O", 0.0986, 0.8964, 0.6795], ["O", 0.0662, 0.9392, 0.8418], ["O", 0.444, 0.5962, 0.7749], ["O", 0.0123, 0.512, 0.9645], ["Al", 0.3792, 0.8843, 0.7745], ["Y", 0.6781, 0.0747, 0.7272], ["Al", 0.7035, 0.5816, 0.6968], ["Y", 0.5834, 0.5231, 0.8716], ["O", 0.1546, 0.8217, 0.6262], ["O", 0.5076, 0.2733, 0.7955], ["O", 0.5506, 0.8072, 0.8889], ["O", 0.8748, 0.284, 0.716], ["O", 0.8268, 0.6668, 0.6237], ["N", 0.5173, 0.5016, 0.6316], ["Y", 0.48, 0.6659, 0.9375], ["Y", 0.9445, 0.9681, 0.681], ["O", 0.1845, 0.8257, 0.9639], ["O", 0.8941, 0.8355, 0.7815], ["O", 0.4422, 0.7052, 0.69], ["O", 0.3675, 0.7665, 0.8037], ["N", 0.2086, 0.5046, 0.7113], ["Y", 0.1513, 0.1267, 0.7652], ["Al", 0.4805, 0.1859, 0.7611], ["O", 0.0842, 0.7228, 0.8187], ["O", 0.0462, 0.6572, 0.9153], ["O", 0.9779, 0.4964, 0.6302], ["O", 0.7043, 0.3134, 0.9648], ["Al", 0.027, 0.1935, 0.641], ["N", 0.0956, 0.6795, 0.732], ["Y", 0.2076, 0.5173, 0.7619], ["O", 0.0033, 0.0225, 0.9636], ["Al", 0.6965, 0.8609, 0.8665], ["O", 0.2973, 0.1354, 0.9629], ["O", 0.3266, 0.8669, 0.6879], ["O", 0.3469, 0.666, 0.6302], ["Al", 0.2763, 0.7026, 0.7098], ["O", 0.3517, 0.1919, 0.6249], ["Al", 0.5087, 0.3302, 0.6432], ["Y", 0.2026, 0.9217, 0.7214], ["O", 0.6511, 0.8028, 0.8285], ["O", 0.1763, 0.3474, 0.6262], ["Al", 0.0594, 0.3154, 0.7127], ["O", 0.717, 0.8907, 0.7359], ["N", 0.3338, 0.1657, 0.7364], ["O", 0.3958, 0.2975, 0.8595], ["O", 0.7179, 0.5379, 0.8315], ["Al", 0.1987, 0.9209, 0.8212], ["Al", 0.1639, 0.6569, 0.9457], ["Al", 0.4846, 0.6854, 0.8093], ["O", 0.4958, 0.5127, 0.9641], ["Al", 0.1553, 0.1737, 0.9468], ["O", 0.717, 0.2378, 0.8507], ["Al", 0.3217, 0.9915, 0.9441], ["Y", 0.3191, 0.4879, 0.6671], ["N", 0.0079, 0.0192, 0.6314], ["Y", 0.8469, 0.7678, 0.8273], ["O", 0.8037, 0.2498, 0.9143], ["O", 0.1677, 0.3225, 0.9653], ["O", 0.6638, 0.8632, 0.9635], ["O", 0.6671, 0.0657, 0.6815]]}, "definitions": "The barrier for holes is the channel's valence edge less the insulator's, and that for electrons is the insulator's conduction edge less the channel's. By our own rule, the glass's valence edge passes over one filled level for every 20 anions, which in oxides usually puts it 0.2 to 0.7 eV under the highest, and with nitrogen can put it further. Its conduction edge passes over up to as many empty levels that are spread over fewer than ten atoms.", "run_times": ["r²SCAN and HSE06 on the channel's crystal (8 atoms): 8 s on 16 vCPUs (Intel Xeon).", "melt, quench and vibrations of the glass with PET-MAD, 6 runs (109 atoms): 2,263 to 2,664 s each on 4 vCPUs (AMD EPYC).", "r²SCAN relaxation of the glass in the DFT code, 6 runs (109 atoms): 154 to 628 s each on 16 vCPUs (AMD EPYC, Intel Xeon).", "levels of the glass in the DFT code, once with HSE06 and twice with dielectric-dependent PBE0, 6 runs (109 atoms): 159 to 283 s each on 16 vCPUs (AMD EPYC).", "melt and quench of the insulator on the channel with PET-MAD, 10 runs (283 atoms): 1,010 to 1,632 s each on 16 vCPUs (AMD EPYC, Intel Xeon).", "r²SCAN relaxation of the stack in the DFT code, 10 runs (379 atoms): 180 to 387 s each on 16 vCPUs (AMD EPYC, Intel Xeon)."]}